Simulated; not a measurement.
{"formula": "ScNiZn3", "space_group": "Pm-3m", "property": "plasma frequency and Fermi velocity", "method": {"name": "r²SCAN", "program": "The DFT code and BoltzTraP2 26.3.1", "known_error": "In our tests on 28 metals, its plasma frequencies missed the measured ones by 13% in the median and were mostly too high, most of all in the magnets Fe and FeSn, at 1.7 and 2.6 times the measured."}, "notes": ["BoltzTraP2 interpolated the bands from 650 irreducible k-points. The sums over the Fermi surface are at 300 K, without spin–orbit coupling. The plasma frequency is Drude's, unscreened. All electrons are taken to have one mean free path λ, which isn't calculated. Correlations that make electrons heavier are left out."], "structure": {"cell": {"a": 6.06}, "sites": [["Sc", "3c", 0, 0.5, 0.5], ["Ni", "3d", 0.5, 0, 0], ["Zn", "1b", 0.5, 0.5, 0.5], ["Zn", "8g", 0.2133, 0.2133, 0.2133]], "relaxed_in": "r²SCAN", "starting_structure": "a calculated one from the Open Quantum Materials Database"}, "values": {"plasma_frequency_eV": 3.03, "rms_fermi_velocity_1e5_m_per_s": 3.26, "resistivity_times_mean_free_path_1e-16_ohm_m2": 19.1}, "ground_state": {"method": "r²SCAN", "program": "dft", "energy_above_hull_meV_per_atom": 16, "magnetic_order": "none"}, "notes_on_the_results": {"notes": ["On their own k-mesh, these sums have 0.49 states per eV and atom at the Fermi level."]}, "run_times": {"this_property": ["r²SCAN single point with band energies (15 atoms, 256 k-points, bands at 28 k-points): 18 s on 4 vCPUs (AMD EPYC).", "r²SCAN single point with band energies, 8 runs (15 atoms, 256 k-points): from 7 s (bands at 56 k-points) to 34 s (bands at 320 k-points) on 16 vCPUs (AMD EPYC), summing to 3.2 min.", "BoltzTraP2, band interpolation and Boltzmann transport, 5 runs (15 atoms, 8 bands): from 3 s (28 irreducible k-points) to 12 s (650 irreducible k-points) on 4 vCPUs (AMD EPYC), summing to 26 s.", "Together these used 54 vCPU-minutes."]}}